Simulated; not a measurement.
{"formula": "Nb2Te3S", "space_group": "P3m1", "property": "Bader charges", "method": {"name": "r²SCAN+rVV10, with Bader's analysis of the density", "program": "our DFT code", "known_error": "In our tests on over 100 crystals, our DFT code's and VASP's mean charges of an element differed by 0.01 e in the median, and by about 0.3 e at most, in perchlorates, where our DFT code's match a calculation with all the electrons."}, "notes": ["Sites are numbered by element in the order of the structure's list, and are given only where an element's atoms differ by 0.05 e or more.", "A Bader charge is not an oxidation state: in a salt it's usually smaller, and in an alloy it also counts how the atoms share the space.", "Our own script averages the atoms' charges, and gives any maximum of the density on a bond between two like atoms of a non-metal or metalloid to those atoms.", "Electrons between the atoms, as in an electride, count as an atom's unless the density has a maximum there.", "The values leave out spin–orbit coupling.", "The remaining notes are on the crystal's structure and ground state.", "r²SCAN+rVV10 can give a metal moments that are too large, or that the real one lacks, and can choose the wrong order."], "caution": "The crystal's structure or ground state is in some doubt; see the notes after the results.", "values": {"mean_charges_e": {"Nb": 1.33, "Te": -0.56, "S": -0.98}, "charges_of_unlike_sites_e": {"Nb1": 1.18, "Nb2": 1.48, "Te1": -0.55, "Te2": -0.6, "Te3": -0.54}, "mean_basin_volumes_Å3": {"Nb": 15.2, "Te": 32.7, "S": 25.2}}, "structure": {"cell": {"a": 3.606, "c": 13.649}, "sites": [["Nb", "1a", 0, 0, 0], ["Nb", "1a", 0, 0, 0.462], ["Te", "1b", "1/3", "2/3", 0.136], ["Te", "1b", "1/3", "2/3", 0.8635], ["Te", "1c", "2/3", "1/3", 0.6026], ["S", "1c", "2/3", "1/3", 0.3607]], "relaxed_in": "r²SCAN+rVV10", "starting_structure": "a calculated one from the Open Quantum Materials Database"}, "ground_state": {"method": "r²SCAN+rVV10", "program": "our DFT code", "energy_above_hull_meV_per_atom": 61, "magnetic_order": "ferromagnetic", "kind_of_order_is_decided_in_this_method": false}, "notes_on_the_results": {"notes": ["The remaining notes are on the crystal's structure and ground state.", "The magnetic order is undecided, since the lowest states are too close to rank with confidence."]}, "run_times": {"this_property": ["Our DFT code, r²SCAN+rVV10 single point with Bader charges (6 atoms, 768 k-points, spin-polarised): 36 s on 16 vCPUs (AMD EPYC)."]}}